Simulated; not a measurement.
{"formula": "Sr3Ga4", "space_group": "Immm", "property": "surface energy and work function", "of": {"face": "(0 1 1)", "terminations": ["Sr, with Sr at 0.85 Å and Ga at 1.70 Å beneath it as cut", "Sr, with Ga at 0.86 Å beneath it as cut"]}, "method": {"name": "r²SCAN on a slab", "program": "dft", "known_error": "In our r²SCAN tests, work functions were 0.2 eV too low on average and up to 0.7 (37 faces of 16 crystals), and five elements' mean surface energies within 21% of measurement; compounds' are untested."}, "notes": ["The surface stress is rough: in our test on one face of a metal, it went from 0.8 to 1.9 N/m with the mesh and the thickness.", "The cut breaks 27.5 Sr–Ga (3.30 to 3.50 Å) and 9.2 Sr–Sr (4.15 to 4.16 Å) bonds per nm², for the two new faces together.", "The slab's two sides differ, so its energy and stress are their means, and any pair of numbers is in the order of the terminations.", "The slab is bare and stoichiometric. A learned potential (PET-OMat) chose its cut and starting positions, from which r²SCAN relaxed it, with its middle held. A reconstruction may have been missed, and no other thickness was tried."], "structure": {"cell": {"a": 4.363, "b": 4.769, "c": 19.4}, "sites": [["Sr", "2a", 0, 0, 0], ["Sr", "4j", 0.5, 0, 0.1827], ["Ga", "4i", 0, 0, 0.4352], ["Ga", "4j", 0.5, 0, 0.3677]], "relaxed_in": "r²SCAN", "starting_structure": "a calculated one from the Alexandria database", "slab": {"atoms": 21, "thickness_A": 13.9, "surface_cell": {"a": 4.36, "b": 10.22, "gamma": 77.7}}}, "values": {"mean_surface_energy_J_per_m2": 0.82, "work_function_eV": [2.46, 2.75], "mean_tensile_surface_stress_averaged_over_directions_N_per_m": 0.1, "outer_atoms_move_out_from_slab_middle_A": [{"Sr": -0.37}, {"Sr": -0.21}]}, "ground_state": {"method": "r²SCAN", "program": "dft", "energy_above_hull_meV_per_atom": 13, "magnetic_order": "none"}, "notes_on_the_results": {"notes": ["Another cut of this face gives 0.82 J/m²."]}, "run_times": {"this_property": ["The learned potential PET-OMat, first guess at the structure, which DFT may not use (7 atoms): 10 s on 4 vCPUs (AMD EPYC).", "The learned potential PET-OMat, screening and relaxations of candidate slabs, 3 runs (at most 112 atoms): from 50 s (1 face) to 3.6 min (13 faces) on 16 vCPUs, summing to 5.3 min.", "r²SCAN relaxation in a fixed cell (14 atoms, 72 k-points, cell with vacuum, 4 steps): 34 s on 4 vCPUs (AMD EPYC).", "r²SCAN single point, 2 runs: 80 s (14 atoms, 156 k-points, cell with vacuum) and 82 s (7 atoms, 1,092 k-points) on 4 vCPUs (Intel Xeon).", "r²SCAN relaxation in a fixed cell, 4 runs (cell with vacuum): from 90 s (28 atoms, 27 k-points, 5 steps) to 2.8 min (56 atoms, 18 k-points, 7 steps) on 16 vCPUs, summing to 8.6 min.", "r²SCAN single point, 8 runs: from 46 s (7 atoms, 1,105 k-points) to 2.9 min (56 atoms, 39 k-points, cell with vacuum) on 16 vCPUs (Intel Xeon), summing to 12 min.", "Together these used 7.1 vCPU-hours.", "These runs were for 5 cuts of its faces together."]}}